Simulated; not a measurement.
{"formula": "ErV6Sn6", "space_group": "P6/mmm", "property": "optical response and colour of a metal", "method": {"name": "r²SCAN", "program": "our DFT code", "known_error": "In our tests on 21 metals, its reflectance near 633 nm missed the measured one by 4 percentage points in the median, but by 19 to 28 in copper, TiN and AuAl₂, and in an earlier test by 38 in VN."}, "notes": ["The spectrum is that of independent particles, without local fields or spin–orbit coupling. The free electrons' damping isn't calculated, but taken as 0.1 eV. The transitions between bands are smeared by 0.1 eV, and their lifetimes, which would smooth peaks and dips, are left out.", "A reflectance is a flat surface's at normal incidence, and the colour is that of its mirror reflection in daylight. They and ε are means over polarisations. The film is free-standing and has that mean ε, and the sunlight is AM1.5G. The sphere is far smaller than the wavelength, and a value for a range is a mean over photon energy.", "The 4f electrons of Er are held in the core, so every transition from or to them is missing.", "The lowest plasmon is taken as the first energy at which ε₁ rises through zero with an ε₂ under 2, or under 5 if that zero is sharp. The strongest peak of energy loss can lie far higher. Over 8 eV ε₁ often grazes zero, so the plasmon can be many eV wide, and another zero could have counted. Its energy hasn't been tested against measurement.", "The remaining notes are on the crystal's structure and ground state.", "Er is calculated as trivalent, with its 4f electrons held in the core, so their moment and levels are left out. Its PAW file is pslibrary's, regenerated with an added f projector that was set by agreement with VASP.", "The ground state's values with spin–orbit coupling are our DFT code's without it, plus the changes that VASP finds in r²SCAN, since our DFT code can't add it with our PAW files that hold 4f electrons in the core."], "values": {"unscreened_plasma_energy_of_free_electrons_eV": 2.05, "least_unscreened_plasma_energy_over_polarisations_eV": 1.8, "polarisation_of_plasmon_and_onset": "across c", "lowest_plasmon_eV": 16.86, "interband_onset_eV": null, "reflectance_percent": {"450 nm": 42, "550 nm": 45, "633 nm": 47, "650 nm": 48}, "permittivity_at_633_nm": {"ε1": 2.7, "ε2": 16}, "interband_ε2": {"0.5 eV": 76, "0.75 eV": 43, "1 eV": 40, "1.25 eV": 29, "1.5 eV": 22, "2 eV": 16, "3 eV": 14, "5 eV": 14}, "colour_CIELAB": {"L*": 73, "a*": 2, "b*": 3, "C*": 3}, "sunlight_absorbed_by_an_opaque_piece_percent": 47, "daylight_through_a_10_nm_film_percent": 30, "width_of_hyperbolic_range_eV": 0.0, "absorption_of_a_small_sphere_in_water_um2_per_um3": {"400 to 700 nm": 14, "700 to 1350 nm": 5.6}, "mean_interband_ε2_from_800_to_2500_nm": 38}, "structure": {"cell": {"a": 5.466, "c": 9.209}, "sites": [["Er", "1a", 0, 0, 0], ["V", "6i", 0.5, 0, 0.2482], ["Sn", "2c", "1/3", "2/3", 0], ["Sn", "2d", "1/3", "2/3", 0.5], ["Sn", "2e", 0, 0, 0.3281]], "relaxed_in": "r²SCAN", "starting_structure": "a calculated one from the Open Quantum Materials Database"}, "ground_state": {"method": "r²SCAN", "program": "our DFT code", "energy_above_hull_meV_per_atom": 0, "magnetic_order_without_4f_moments": "none"}, "notes_on_the_results": {"notes": ["The free electrons' plasma energy is 2.05 eV (2.2 across c and 1.8 along c). The plasmon is given for light polarised across c, where the crystal conducts best. That polarisation's ε₁ first rises through zero at 0.21 eV, but with an ε₂ of 144 that is too damped to count as a plasmon. The lowest zero that is sharp, or has little loss, is the plasmon at 16.86 eV.", "Up to 8 eV, the mean ε₂ of the transitions between bands has a local peak of 17 at 4.4 eV. For light polarised across c, the ε₂ of the transitions between bands is already over 1 at 0.3 eV, the lowest energy that is looked at, so no onset is given. A clear window, in which it stays under 1 just above the plasmon, is looked for only where the plasmon lies under 5 eV.", "At 633 nm, by axis, ε is 3.7 + 14i across c and 0.69 + 22i along c. Depending on the polarisation, it reflects 44% across c and 54% along c, a contrast of 11 points by the unrounded values.", "The absorption of a small sphere of it in water has no strong, clear peak between 0.5 and 5 eV, but rises to 37 μm² per μm³ by 5 eV. The sphere's plasmon needs ε₁ near −3.5 and a small ε₂.", "From 1.00 eV to 1.46 eV, ε₁ is negative for one polarisation and positive for another, and that is the widest of several such stretches. But to count as hyperbolic it has to be larger in size than ε₂ in both, and no such range is 0.05 eV wide. Within that stretch it comes nearest at 1.15 eV, where ε is −3.9 + 31i across c and 4.7 + 39i along c."]}, "run_times": {"this_property": ["Our DFT code, r²SCAN single point with independent-particle optics (13 atoms, 320 k-points, 105 empty bands): 51 min on 4 vCPUs (AMD EPYC)."]}}